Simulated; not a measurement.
{"formula": "HfOS", "space_group": "P2_13", "property": "point defect", "of": {"defect": "O on S's site"}, "method": {"name": "DD-RSH-CAM supercell at one k-point, with the atoms held where r²SCAN left them after a search in PBEsol, and corrected for its size", "program": "VASP 6.6.1, with our DFT code for the band gap and the permittivities, and pydefect 0.10.1 for the correction", "known_error": "This sort of defect wasn't checked systematically, but donors' levels deeper than 0.1 eV were 0.4 eV from measured ones on average, and anion vacancies' 0.2 eV."}, "notes": ["An electron that might trap itself beside it wasn't sought. Only the nearest neighbours are listed, so longer bonds may be left out.", "The remaining notes are on the crystal's structure and ground state.", "The gap in r²SCAN is typically 20 to 30% too narrow, by our tests.", "With spin–orbit coupling a gap in r²SCAN is usually too narrow, so it needn't be nearer the real one than the gap without."], "caution": "The crystal's structure or ground state is in some doubt; see the notes after the results.", "values": {"host_band_gap_eV": 4.36, "stable_charges": [0], "transition_levels": []}, "structure": {"cell": {"a": 5.681}, "sites": [["Hf", "4a", 0.32, 0.32, 0.32], ["O", "4a", 0.9048, 0.9048, 0.9048], ["S", "4a", 0.5812, 0.5812, 0.5812]], "relaxed_in": "r²SCAN", "starting_structure": "a calculated one from the Materials Project"}, "ground_state": {"method": "r²SCAN", "program": "our DFT code", "energy_above_hull_meV_per_atom": 0, "magnetic_order": "none"}, "notes_on_the_results": {"notes": ["Charges from +2 to −2 were calculated, in a supercell of 48 atoms whose images lie 9.8 Å apart. There, at one mean-value k-point, away from Γ, VASP relaxed 15 defect structures with PBEsol, and then, with r²SCAN, the best at each charge that the defect held. A relaxation stops, often at its first step in the second functional, once it is predicted to gain under 4 meV more in the first or 8 meV in the second, and that gain is counted. One that runs out of steps may have up to 50 meV left. The size correction (after Kumagai and Oba) uses a static permittivity of 15.4.", "VASP then ran DD-RSH-CAM on one of the defect's structures and on the perfect cell, with the atoms held. Those are the states that were stable in r²SCAN or might become so, and the hybrid hasn't tested any other charge. The valence-band top is the perfect cell's highest level, moved by r²SCAN's step from its k-point to the true top, and the gap of 4.4 eV is DD-RSH-CAM's by our DFT code. These values leave out spin–orbit coupling, which narrows the ground state's gap by 0.11 eV. DD-RSH-CAM's share of exact exchange falls from 100% at short range to 15% at long range, which is the inverse of the crystal's electronic permittivity, and is half way between at 0.3 Å. Where a band edge is made of d levels whose shell isn't full, DD-RSH-CAM's gap can be far too wide: by 1 to 3 eV in the monoxides from MnO to NiO (Liu et al., 2020, J. Phys.: Condens. Matter 32, 015502). In our tests it is 0.7 eV too wide in TiO₂, whose shell is empty, and in LiCoO₂, whose cobalt has no moment, it is 6.5 eV where HSE06 gives 4.2.", "The defect is neutral at every Fermi level, with no level found in the gap. No positive state was found to be stable in the gap. No negative state was found to be stable in the gap.", "Counting from the valence-band top, the study from r²SCAN's energies, in HSE06's gap of 4.0 eV, has no level in the gap.", "At a charge of 0, it has 3 Hf at 2.03 to 2.46 Å and 5 O at 2.57 to 3.21 Å, where S had 4 Hf at 2.57 to 2.71 Å and 6 O at 2.94 to 3.09 Å (of which 1 Hf is now 3.06 Å away and 1 O is now 3.42 Å away), and lies 0.5 Å off the site.", "The remaining notes are on the crystal's structure and ground state.", "Learned potentials relaxed some other structures of this formula and put them higher, and DFT didn't calculate them, so one may still be lower."]}, "run_times": {"this_property": ["Our DFT code, r²SCAN DFPT permittivity and Born charges with their ground state (12 atoms, 54 k-points, further k-points of its own for the field's response): 22 s on 4 vCPUs (AMD EPYC).", "Our DFT code, RPA@r²SCAN dielectric matrix at one q-point with its ground state (12 atoms, 4 k-points, 765 empty bands, 150 eV screening cutoff): 10 s on 16 vCPUs (AMD EPYC).", "Our DFT code, DD-RSH-CAM single point (12 atoms, 32 k-points): 20 s on 16 vCPUs (AMD EPYC).", "Our DFT code, DD-RSH-CAM's screened stand-in single point with band energies (12 atoms, 32 k-points, bands at 2 k-points): 40 s on 16 vCPUs (AMD EPYC).", "Our DFT code, r²SCAN single point (12 atoms, 54 k-points): 14 s on 4 vCPUs (Intel Xeon).", "Our DFT code, HSE06 single point with band energies (12 atoms, 32 k-points, bands at 2 k-points): 25 s on 16 vCPUs (AMD EPYC).", "Our DFT code, r²SCAN single point with band energies (12 atoms, 5×5×5 k-mesh, bands at 4 k-points): 9 s on 4 vCPUs (AMD EPYC).", "Our DFT code, r²SCAN DFPT Γ-point phonons, permittivity and Born charges with their ground state (12 atoms, 54 k-points, further k-points of its own for the field's response): 19 s on 16 vCPUs (AMD EPYC).", "pydefect, finite-size charge corrections, 17 runs: 2 to 4 s each on 4 vCPUs, summing to 46 s.", "Its runs, timed or not, include those on the perfect crystal, and the semilocal search for the defect's structures."]}}